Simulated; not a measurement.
{"formula": "KAgHfTe2Se", "space_group": "P2_1/m", "property": "point defect", "of": {"defect": "Tb on Ag's site"}, "method": {"name": "HSE06 supercell at one k-point, with the atoms held where r²SCAN+rVV10 left them after a search in PBEsol, and corrected for its size, with the 4f electrons of Tb held in the core, as many as Tb³⁺ has", "program": "VASP 6.6.1, with our DFT code for the band gap and the permittivities, and pydefect 0.10.1 for the correction", "known_error": "This sort of defect wasn't checked systematically, but donors' levels deeper than 0.1 eV were 0.3 eV from measured ones on average, and anion vacancies' 0.5 eV; any level at which the 4f shell of Tb gains or loses an electron is missing, and so is any charge that needs one."}, "notes": ["The 4f electrons of Tb are held in the core, so any band edge, level or trapping that they would bring is left out.", "Only the nearest neighbours are listed, so longer bonds may be left out.", "The remaining notes are on the crystal's structure and ground state.", "r²SCAN+rVV10 puts Cu's and Ag's filled d levels too high, so such a compound's gap is typically 0.6 to 1.1 eV too narrow, and can close."], "caution": "Some of these results are doubtful; see the notes after them.", "structure": {"cell": {"a": 8.557, "b": 4.096, "c": 10.297, "beta": 109.94}, "sites": [["K", "2e", 0.2404, 0.25, 0.2254], ["Ag", "2e", 0.4261, 0.25, 0.8989], ["Hf", "2e", 0.8219, 0.25, 0.3454], ["Te", "2e", 0.4067, 0.25, 0.6268], ["Te", "2e", 0.7803, 0.25, 0.0597], ["Se", "2e", 0.9594, 0.25, 0.627]], "relaxed_in": "r²SCAN+rVV10", "starting_structure": "a calculated one from the Open Quantum Materials Database"}, "values": {"host_band_gap_eV": 0.62}, "ground_state": {"method": "r²SCAN+rVV10", "program": "our DFT code", "energy_above_hull_meV_per_atom": 0, "magnetic_order": "none"}, "notes_on_the_results": {"notes": ["Charges from +2 to 0 were calculated, in a supercell of 48 atoms whose images lie 10.9 Å apart. There, at one mean-value k-point, away from Γ, VASP relaxed ten defect structures with PBEsol, and then, with r²SCAN+rVV10, the best at each charge that the defect held. A relaxation stops, often at its first step in the second functional, once it is predicted to gain under 4 meV more in the first or 8 meV in the second, and that gain is counted. One that runs out of steps may have up to 50 meV left. The size correction (after Kumagai and Oba) uses a static permittivity of 9 to 25 by axis, from our DFT code's perturbation theory with r²SCAN. That functional gives this crystal a direct gap of only 0.35 eV, so the permittivity is a rough one, from a coarse k-mesh that avoids the points of high symmetry.", "VASP then ran HSE06 on four of the defect's structures and on the perfect cell, with the atoms held. Those are the states that were stable in r²SCAN or might become so, and the hybrid hasn't tested any other charge. The valence-band top is the perfect cell's highest level, moved by r²SCAN's step from its k-point to the true top, and the gap of 0.6 eV is HSE06's by our DFT code. These values leave out spin–orbit coupling, which narrows the ground state's gap by 0.04 eV.", "As the Fermi level rises through the gap, the defect's charge seems to go from +2 to +1, then 0. (+2/+1) isn't settled: at a charge of +1, the study in r²SCAN, with self-interaction taken out, traps its electron, and the hybrid binds it less than that study does, and by under 0.6 eV if at all, on a structure from that study. (+1/0) isn't settled: at a charge of +1, the study in r²SCAN, with self-interaction taken out, traps its electron, and the hybrid binds it less than that study does, and by under 0.6 eV if at all, on a structure from that study. It isn't known whether the defect can turn negative.", "Counting from the valence-band top, the study from r²SCAN+rVV10's energies, in the same gap, has (+2/+1) at 0.29 eV; (+1/0) not settled.", "At a charge of +2, it has 4 Te at 2.87 to 2.93 Å and 2 Ag at 3.05 Å, where Ag had 4 Te at 2.75 to 2.92 Å and 2 Ag at 2.89 Å.", "In HSE06 some of the charge is in a band at a charge of 0, so that state is left out.", "These further numbers aren't settled. A state at a charge of +1 isn't counted, since a carrier is bound less than in r²SCAN with its self-interaction taken out. A state at a charge of 0 isn't counted, since some of the charge is in a band. If they are counted, then by HSE06's own states, at +2, +1 and 0, (+2/+1) lies 0.24 eV below the conduction-band bottom, and (+1/0) lies 0.36 eV inside the conduction band. The energy of so spread an electron depends on the cell. At its one k-point, the perfect crystal's lowest empty level lies 0.54 eV above the conduction-band bottom, and the electron gains up to 0.10 eV by exchange with itself."]}, "run_times": {"this_property": ["Our DFT code, r²SCAN single point, 2 runs (12 atoms): 18 s (32 k-points) and 43 s (120 k-points) on 4 vCPUs (Intel Xeon).", "Our DFT code, r²SCAN single point with band energies, 2 runs (12 atoms, 72 k-points): 15 s (bands at 120 k-points) and 21 s (bands at 37 k-points) on 16 vCPUs.", "Our DFT code, r²SCAN single point with band energies (12 atoms, 70 k-points, bands at 4 k-points): 27 s on 4 vCPUs (Intel Xeon).", "Our DFT code, HSE06 single point with band energies, 2 runs (12 atoms, 48 k-points): 6.0 min (bands at 3 k-points) and 6.5 min (bands at 5 k-points) on 16 vCPUs (Intel Xeon).", "Our DFT code, HSE06 single point (12 atoms, 48 k-points): 2.9 min on 16 vCPUs (Intel Xeon).", "Our DFT code, r²SCAN DFPT permittivity and Born charges with their ground state (12 atoms, 30 k-points): 5.8 min on 16 vCPUs (Intel Xeon).", "Our DFT code, r²SCAN DFPT Γ-point phonons with their ground state (12 atoms, 30 k-points): 23 min on 16 vCPUs (Intel Xeon).", "pydefect, finite-size charge corrections, 16 runs: 2 to 4 s each on 4 vCPUs, summing to 48 s.", "Its runs, timed or not, include those on the perfect crystal, and the semilocal search for the defect's structures."]}}